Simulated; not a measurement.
{"formula": "Rb2Pd3S4", "space_group": "Fddd", "property": "orbital make-up of the electronic states", "method": {"name": "r²SCAN, with Löwdin's projections of the states", "program": "our DFT code", "known_error": "In our tests on 61 crystals, our DFT code and VASP agreed within 0.05 eV on a centre and 1 point on a share nine times in ten, but another choice of orbitals often changes a share by 10 to 60% of itself, and typically moves a centre by 0.1 eV, or by 0.3 for an early metal's d and 0.7 for a metal's p."}, "notes": ["Our DFT code projects the states on free atoms' orbitals, made orthogonal by Löwdin's method, and our own script averages over energy, so counts and shares are approximate.", "A shell's centre is the mean energy of the middle 80% of its filled states, over all its element's atoms, and its marks are the means around their 10% and 90% points. Its count includes its share of the bonds, so a formally empty shell has one too.", "Energies are from the valence-band top, and states are counted down to −12 eV, or −17 for Rb 4p and S 3p. A shell may have gaps between its marks, so its centre is a mean and needn't be a level. Weight in a distant band can pull a mark far out, and the centre too.", "The shares of the highest filled and the lowest empty state are means over any states that are degenerate with them. Those within 0.3 eV can differ, since a flatter band nearby can outweigh that state.", "The rest of the states lies in shells that aren't named, such as most elements' outer s, or in no orbital, as between the atoms. Most metals' empty p shells aren't projected on, so their neighbours' counts and shares take in part of that weight.", "These states are calculated without spin–orbit coupling, which would split Rb 4p.", "The remaining notes are on the crystal's structure and ground state.", "The gap in r²SCAN is typically 20 to 30% too narrow, by our tests."], "values": {"filled_shells": {"Rb 4p": {"electrons_per_atom": 6.0, "centre_eV": -11.12, "lower_mark_eV": -11.3, "upper_mark_eV": -11.0}, "Pd 4d": {"electrons_per_atom": 8.9, "centre_eV": -2.48, "lower_mark_eV": -4.8, "upper_mark_eV": -0.6}, "S 3p": {"electrons_per_atom": 4.7, "centre_eV": -2.9, "lower_mark_eV": -5.0, "upper_mark_eV": -0.5}}, "shares_within_0.3_eV_of_the_valence_band_top_percent": {"Pd 4d": 50, "S 3p": 45, "the rest": 5}, "shares_within_0.3_eV_of_the_conduction_band_bottom_percent": {"S 3p": 50, "Pd 4d": 35, "the rest": 15}, "shares_of_the_highest_filled_state_percent": {"Pd 4d": 63, "S 3p": 28, "the rest": 8}, "shares_of_the_lowest_empty_state_percent": {"S 3p": 45, "Pd 4d": 35, "the rest": 20}}, "structure": {"origin_choice": 2, "cell": {"a": 6.156, "b": 10.805, "c": 27.037}, "sites": [["Rb", "16g", 0.125, 0.125, 0.5459], ["Pd", "8a", 0.125, 0.125, 0.125], ["Pd", "16g", 0.125, 0.125, 0.3745], ["S", "32h", 0.1215, 0.2909, 0.0682]], "relaxed_in": "r²SCAN", "starting_structure": "a calculated one from the Materials Project"}, "ground_state": {"method": "r²SCAN", "program": "our DFT code", "energy_above_hull_meV_per_atom": 0, "magnetic_order": "none"}, "notes_on_the_results": {"notes": ["The highest energy at which Rb 4p holds most of the states is −10.93 eV, and the next band begins 4.90 eV above that."]}, "run_times": {"this_property": ["Our DFT code, r²SCAN single point with density of states (18 atoms, 5×5×5 k-mesh, 11×11×11 k-mesh for the density of states): 65 s on 16 vCPUs (AMD EPYC)."]}}